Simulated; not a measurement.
{"formula": "BaCa3Ga2", "space_group": "Cmmm", "property": "magnetic moments under pressure", "method": {"name": "r²SCAN, from cells of slightly less and more volume with the shape and atoms relaxed, at 0 K", "program": "dft", "known_error": "In our tests of r²SCAN on three strongly magnetic metals, the net moment's fall with pressure was within 12% of the measured one in two of them, but three times too small in YFe₂, and in 29 crystals whose d ln m/d ln V was 1 or more, another meta-GGA found no magnetic order in half, and typically differed by a factor of two in the rest."}, "caution": "Some of these results are doubtful; see the notes after them.", "structure": {"cell": {"a": 8.347, "b": 12.425, "c": 4.227}, "sites": [["Ba", "2a", 0, 0, 0], ["Ca", "2c", 0.5, 0, 0.5], ["Ca", "4f", 0.25, 0.25, 0.5], ["Ga", "4i", 0, 0.3064, 0]], "relaxed_in": "r²SCAN", "starting_structure": "a calculated one from the Alexandria database"}, "values": {"log_moment_slope_with_log_volume": null, "hydrostatic_bulk_modulus_GPa": null}, "ground_state": {"method": "r²SCAN", "program": "dft", "energy_above_hull_meV_per_atom": 157, "magnetic_order": "antiferromagnetic"}, "notes_on_the_results": {"notes": ["Under pressure the cell's shape doesn't follow smoothly, so the numbers that follow may be far off, and don't count as results. With 2% less and more volume (steps of 0.02 in ln V), and the shape and atoms relaxed, in the same magnetic order, the pressure changes by +0.49 and −0.46 GPa, which is a bulk modulus of 23.8 GPa. Each 1% of volume changes a by 0.10%, b by 0.42% and c by 0.48%. The integral of the spin density's size, which is 0.29 μB per atom, changes by −4.20% when squeezed and by +3.75% when stretched, so d ln m/d ln V is 1.99.", "The remaining notes are on the crystal's structure and ground state.", "The crystal's relaxation began in space group P6/mmm with 6 atoms in the primitive cell, and didn't keep that symmetry.", "DFT often gives a metal weak moments that the real one lacks, so this one's may not be real."]}, "run_times": {"this_property": ["r²SCAN relaxation in a fixed cell, 8 runs (12 atoms, 216 k-points, spin-polarised): from 18 s (1 step) to 71 s (2 steps) on 16 vCPUs, summing to 4.1 min."]}}